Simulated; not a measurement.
{"formula": "V2Ir3Pt3", "space_group": "Pm", "property": "electric field gradients and quadrupole couplings", "method": {"name": "r²SCAN", "program": "dft", "known_error": "These runs use the DFT code's usual PAW data, as the ground state did."}, "notes": ["The gradients are for atoms at rest. Vzz is the tensor's principal value of largest size. A coupling is the size of eQVzz/h, for the isotope's tabulated quadrupole moment Q (Stone, IAEA, INDC(NDS)-0833, 2021). A site's number counts its element's sites in the structure's order.", "Spin–orbit coupling is left out, which can move the gradients at and beside Ir and Pt. In our tests it moved some heavy elements' by next to nothing, and Bi's in Bi₂Se₃ by over half.", "The gradients are those of the magnetic state, whose order, uneven filling of the orbitals or slight distortion can give a site a gradient or an asymmetry that the structure's symmetry forbids. Where it makes a site's atoms differ, the largest is given. An NQR line leaves out the hyperfine field of that order, which would split it."], "caution": "Some of these results are doubtful; see the notes after them.", "values": {"sites": {"V1": {"Vzz_1e21_V_per_m2": 0.85, "asymmetry": 0.86, "isotope": "51V", "quadrupole_coupling_size_MHz": 1.07, "highest_NQR_line_MHz": 0.212}, "V2": {"Vzz_1e21_V_per_m2": -1.91, "asymmetry": 0.25, "isotope": "51V", "quadrupole_coupling_size_MHz": 2.4, "highest_NQR_line_MHz": 0.512}, "Ir1": {"Vzz_1e21_V_per_m2": 5.89, "asymmetry": 0.34, "Vzz_axis": "at 15° to its shortest bond (to V)", "isotope": "191Ir", "quadrupole_coupling_size_MHz": 116, "highest_NQR_line_MHz": 59.2}, "Ir2": {"Vzz_1e21_V_per_m2": 6.62, "asymmetry": 0.27, "Vzz_axis": "at 83° to its shortest bond (to V)", "isotope": "191Ir", "quadrupole_coupling_size_MHz": 131, "highest_NQR_line_MHz": 66.1}, "Ir3": {"Vzz_1e21_V_per_m2": 5.22, "asymmetry": 0.85, "Vzz_axis": "towards a neighbouring V", "isotope": "191Ir", "quadrupole_coupling_size_MHz": 103, "highest_NQR_line_MHz": 57.3}, "Pt1": {"Vzz_1e21_V_per_m2": 4.63, "asymmetry": 0.15}, "Pt2": {"Vzz_1e21_V_per_m2": 4.51, "asymmetry": 0.5}, "Pt3": {"Vzz_1e21_V_per_m2": -4.54, "asymmetry": 0.96}}}, "structure": {"cell": {"a": 5.452, "b": 4.373, "c": 5.473, "beta": 119.56}, "sites": [["V", "1a", 0, 0, 0], ["V", "1b", 0.3326, 0.5, 0.6859], ["Ir", "1a", -0.0002, 0, 0.5115], ["Ir", "1a", 0.5003, 0, 0.0042], ["Ir", "1b", 0.8375, 0.5, 0.6784], ["Pt", "1a", 0.5005, 0, 0.5138], ["Pt", "1b", 0.3294, 0.5, 0.177], ["Pt", "1b", 0.8377, 0.5, 0.18]], "relaxed_in": "r²SCAN", "starting_structure": "a calculated one from the Open Quantum Materials Database"}, "ground_state": {"method": "r²SCAN", "program": "dft", "energy_above_hull_meV_per_atom": 71, "magnetic_order": "ferromagnetic", "kind_of_order_is_decided_in_this_method": false}, "notes_on_the_results": {"notes": ["By Löwdin's projections in the DFT code, Ir1's d orbitals hold 7.91 electrons, and dxy + dx²−y² − (dxz + dyz)/2 − dz² is −0.02, with z along the axis of Vzz; Ir2's d orbitals hold 7.95 electrons, and dxy + dx²−y² − (dxz + dyz)/2 − dz² is −0.02, with z along the axis of Vzz; Ir3's d orbitals hold 7.93 electrons, and dxy + dx²−y² − (dxz + dyz)/2 − dz² is −0.02, with z along the axis of Vzz. These counts move charge from anions to cations, so they compare only between sites with like neighbours, and to about 0.03 electron. A positive imbalance makes Vzz more positive, but uneven p orbitals, which aren't counted, often outweigh it.", "The gradient at Pt1, Pt2 and Pt3 is what is left of large parts that cancel.", "The gradient at Ir1, Ir2 and Ir3 is less sure than the known error says.", "At V1, V2, Pt1, Pt2 and Pt3, a coarser mesh of k-points may change the gradient by up to a quarter, or by 0.04 × 10²¹ V/m² where it is small.", "We haven't compared a gradient at Pt1, Pt2 and Pt3 with measurement, so the known error doesn't cover it.", "Where the asymmetry is near 1, Vzz's sign and axis say little.", "The remaining notes are on the crystal's structure and ground state.", "The magnetic order is undecided, since the lowest states are too close to rank with confidence. DFT often gives a metal weak moments that the real one lacks, so this one's may not be real."]}, "run_times": {"this_property": ["r²SCAN single point with electric field gradients (8 atoms, 3,510 k-points, spin-polarised): 7.8 min on 16 vCPUs (Intel Xeon).", "r²SCAN single point with electric field gradients on a coarser k-mesh as a check (8 atoms, 1,728 k-points, spin-polarised): 2.1 min on 16 vCPUs (Intel Xeon).", "r²SCAN single point (8 atoms, 768 k-points, spin-polarised): 4.0 min on 16 vCPUs (Intel Xeon).", "Together these used 3.7 vCPU-hours."]}}